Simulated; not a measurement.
{"formula": "FeTi6S12", "space_group": "C2/m", "property": "electric field gradients and quadrupole couplings", "method": {"name": "r²SCAN", "program": "dft", "known_error": "In our tests on 74 crystals, none a known magnet or with a U, 83 quadrupole couplings lay typically 10% from the measured ones, but small ones can be far off, and in four salts with nearly degenerate d orbitals Fe's Mössbauer splittings were mostly 1.6 to 3 times too large."}, "notes": ["The gradients are for atoms at rest. Vzz is the tensor's principal value of largest size. A coupling is the size of eQVzz/h, for the isotope's tabulated quadrupole moment Q (Stone, IAEA, INDC(NDS)-0833, 2021). A site's number counts its element's sites in the structure's order.", "The gradients are those of the magnetic state, whose order, uneven filling of the orbitals or slight distortion can give a site a gradient or an asymmetry that the structure's symmetry forbids. Where it makes a site's atoms differ, the largest is given. An NQR line leaves out the hyperfine field of that order, which would split it.", "The remaining notes are on the crystal's structure and ground state.", "Without a U, r²SCAN can turn an insulating sulfide or selenide with moments into a metal, as r²SCAN did GaV₄S₈ in our tests, though most such metals had no gap in HSE06 either.", "r²SCAN can give a metal moments that are too large, or that the real one lacks, and can choose the wrong order."], "caution": "Some of these results are doubtful; see the notes after them.", "structure": {"cell": {"a": 12.972, "b": 10.263, "c": 5.939, "beta": 116.95}, "sites": [["Fe", "2a", 0, 0, 0], ["Ti", "4i", 0.2515, 0, 0.252], ["Ti", "8j", 0.2495, 0.3329, 0.2561], ["S", "4i", 0.1243, 0, 0.4584], ["S", "4i", 0.369, 0, 0.0323], ["S", "8j", 0.1259, 0.1684, 0.9607], ["S", "8j", 0.1279, 0.3336, 0.4621]], "relaxed_in": "r²SCAN", "starting_structure": "a guess, made by putting other elements into another crystal's structure, and relaxing or resizing it with learned potentials"}, "values": {"sites": {"Fe": {"Vzz_1e21_V_per_m2": -5.08, "asymmetry": 0.44}, "Ti1": {"Vzz_1e21_V_per_m2": -2.45, "asymmetry": 0.02, "Vzz_axis": "at 55° to its shortest bond (to S)", "isotope": "49Ti", "quadrupole_coupling_size_MHz": 14.7, "highest_NQR_line_MHz": 3.14}, "Ti2": {"Vzz_1e21_V_per_m2": -2.12, "asymmetry": 0.35, "Vzz_axis": "at 59° to its shortest bond (to S)", "isotope": "49Ti", "quadrupole_coupling_size_MHz": 12.7, "highest_NQR_line_MHz": 2.68}, "S1": {"Vzz_1e21_V_per_m2": 2.93, "asymmetry": 0.04, "isotope": "33S", "quadrupole_coupling_size_MHz": 4.91, "highest_NQR_line_MHz": 2.46}, "S2": {"Vzz_1e21_V_per_m2": -1.01, "asymmetry": 0.0, "isotope": "33S", "quadrupole_coupling_size_MHz": 1.7, "highest_NQR_line_MHz": 0.85}, "S3": {"Vzz_1e21_V_per_m2": 3.26, "asymmetry": 0.05, "isotope": "33S", "quadrupole_coupling_size_MHz": 5.46, "highest_NQR_line_MHz": 2.73}, "S4": {"Vzz_1e21_V_per_m2": -1.23, "asymmetry": 0.14, "isotope": "33S", "quadrupole_coupling_size_MHz": 2.06, "highest_NQR_line_MHz": 1.03}}}, "ground_state": {"method": "r²SCAN", "program": "dft", "energy_above_hull_meV_per_atom": 0, "magnetic_order": "ferromagnetic"}, "notes_on_the_results": {"notes": ["At Fe, S1, S2, S3 and S4, a coarser mesh of k-points may change the gradient by up to a quarter, or by 0.04 × 10²¹ V/m² where it is small."]}, "run_times": {"this_property": ["r²SCAN single point with electric field gradients, 2 runs (19 atoms, spin-polarised): 66 s (288 k-points) and 2.1 min (600 k-points) on 16 vCPUs (AMD EPYC)."]}}